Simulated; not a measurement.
{"formula": "NaAuSn", "space_group": "Pnma", "property": "Seebeck coefficient against doping and temperature", "of": {"carriers": "holes"}, "method": {"name": "Boltzmann equation at a constant relaxation time, on r²SCAN's bands with spin–orbit coupling", "program": "The DFT code and BoltzTraP2 26.3.1", "known_error": "In our tests on six undoped semimetals at 300 K, it had the wrong sign in four, and missed the measured coefficients by 9 to 177 μV/K. In later tests with the DFT code on ScAs and WSi₂, whose bands overlap by over 1 eV, it had the right signs, and missed their small coefficients by up to 7 μV/K. Our only test on a doped crystal whose bands overlap by over 0.1 eV in r²SCAN was Cu₃SbSe₄, which is really a semiconductor, and there it missed measured coefficients by up to 340 μV/K."}, "notes": ["Each mass is that of one parabolic band with as many holes and the same conductivity or Seebeck coefficient. Those are of the holes alone, and count the undoped crystal's own among them.", "The values without an axis are for grains of all orientations side by side.", "While one sign of carrier conducts, the coefficient depends on how the relaxation time changes with energy, and not on its length. The second set of values has scattering in proportion to the density of states, which in doped crystals missed measurements by more, nearly always falling short, and sometimes had the wrong sign. Among undoped semimetals it had the measured sign in CoSi, NbP, NbAs, TaAs and ScAs, but on r²SCAN's bands not in Fe₂VAl.", "Doping only moves the Fermi level in the static crystal's bands, which is crude at 10²¹ per cm³. Phonon drag and polarons are left out, and whether the crystal can be so doped or so heated isn't calculated."], "caution": "Some of these results are doubtful; see the notes after them.", "structure": {"cell": {"a": 7.513, "b": 4.601, "c": 8.099}, "sites": [["Na", "4c", 0.0155, 0.25, 0.1741], ["Au", "4c", 0.2939, 0.25, 0.8779], ["Sn", "4c", 0.1627, 0.25, 0.5639]], "relaxed_in": "r²SCAN", "starting_structure": "a measured one from the Crystallography Open Database"}, "values": {"seebeck_coefficient_microvolt_per_K": null}, "ground_state": {"method": "r²SCAN", "program": "dft", "energy_above_hull_meV_per_atom": 0, "magnetic_order": "none"}, "notes_on_the_results": {"notes": ["The interpolation misses further points by about 23 meV, which is more than our check allows. So the figures are only a guide, and aren't counted as this crystal's values.", "The undoped crystal's own electrons and holes change the coefficient by 10 μV/K or more up to 10²¹ per cm³ at 300 K, up to 10²¹ at 600 K and up to 10²¹ at 900 K, and the second set's often at heavier doping and lower temperature too. Those values hang on the overlap, and on giving electrons and holes the same relaxation time. r²SCAN can close a real gap.", "The bands have an overlap of 2.02 eV, against an overlap of 2.22 eV without spin–orbit coupling. A narrow gap or an overlap can change much with the method, and these results with it.", "Within 0.3 eV of their top, the valence bands have maxima at a point near k = (0.21, 0, 0) (2 valleys). Here k is in the reciprocal axes of the conventional cell. Valleys with a barrier of under 15 meV between them count as one.", "BoltzTraP2 interpolated the bands from 726 k-points that symmetry leaves distinct, and misses further points in and around the overlap by about 23 meV.", "If the real crystal has a gap, even HSE06 may leave it too narrow or closed, since the structure was relaxed without one, which can move the bonds that set it.", "The undoped values hang on the overlap, and the coefficient above all on the assumption that electrons and holes have the same relaxation time.", "The highest power factor is sought among the dopings of 10¹⁷ to 10²¹ per cm³ that give the coefficient the carriers' own sign, and leave the Fermi level within 0.5 eV of the overlap. At 600 and 900 K it is still rising at one of those limits. At 300, 600 and 900 K its coefficient is under 100 μV/K in size, so the carriers' own conduction of heat would leave a poor thermoelectric.", "The remaining notes are on the crystal's structure and ground state.", "Learned potentials relaxed some other structures of this formula and put them higher, and DFT didn't calculate them, so one may still be lower."]}, "run_times": {"this_property": ["r²SCAN+SOC single point with band energies, 6 runs (12 atoms, 180 k-points): from 39 s (bands at 36 k-points) to 1.9 min (bands at 126 k-points) on 16 vCPUs, summing to 6.2 min.", "BoltzTraP2, band interpolation and Boltzmann transport (12 atoms, 12 bands, 726 irreducible k-points): 21 s on 4 vCPUs (AMD EPYC).", "BoltzTraP2, band interpolation and search for valleys (12 atoms, 12 bands, 726 irreducible k-points): 17 s on 4 vCPUs (AMD EPYC).", "Together these used 1.7 vCPU-hours."]}}